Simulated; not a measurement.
{"formula": "Na3MoO3N", "space_group": "Pmn2_1", "property": "Seebeck coefficient against doping and temperature", "of": {"carriers": "holes"}, "method": {"name": "Boltzmann equation at a constant relaxation time, on HSE06's bands with spin–orbit coupling, as our own script fitted them to its levels and r²SCAN's", "program": "The DFT code and BoltzTraP2 26.3.1", "known_error": "In our only tests with gaps over 1 eV in r²SCAN, on three oxides and TiCoSb, whose gaps reach 2.2 eV, it fell short of all 14 measured coefficients, typically by a third."}, "notes": ["BoltzTraP2 interpolated the bands from 113 k-points that symmetry leaves distinct, and misses further points near the edges by about 1 meV.", "Each mass is that of one parabolic band with as many holes and the same conductivity or Seebeck coefficient.", "The values without an axis are for grains of all orientations side by side.", "While one sign of carrier conducts, the coefficient depends on how the relaxation time changes with energy, and not on its length. The second set of values has scattering in proportion to the density of states, which in doped crystals missed measurements by more, nearly always falling short, and sometimes had the wrong sign.", "Doping only moves the Fermi level in the static crystal's bands, which is crude at 10²¹ per cm³. Phonon drag and polarons are left out, and whether the crystal can be so doped or so heated isn't calculated.", "The remaining notes are on the crystal's structure and ground state.", "In a wide-gap oxide of Ti, V, Nb, Ta, Mo or W, the gap in r²SCAN is typically 0 to 15% below the measured edge of absorption, by our tests."], "caution": "Some of these results are doubtful; see the notes after them.", "structure": {"cell": {"a": 7.281, "b": 6.204, "c": 5.554}, "sites": [["Na", "2a", 0, 0.1697, 0], ["Na", "4b", 0.2433, 0.329, 0.4977], ["Mo", "2a", 0, 0.8282, 0.4869], ["O", "2a", 0, 0.1101, 0.585], ["O", "4b", 0.208, 0.6875, 0.5868], ["N", "2a", 0, 0.8251, 0.1758]], "relaxed_in": "r²SCAN", "starting_structure": "a measured one from the Crystallography Open Database"}, "values": {"net_doping_per_cm3": [1e+18, 1e+19, 1e+20, 1e+21], "seebeck_coefficient_microvolt_per_K": {"300 K": [826, 627, 430, 239], "600 K": [885, 686, 488, 290], "900 K": [899, 700, 502, 302]}, "seebeck_coefficient_with_scattering_by_density_of_states_microvolt_per_K": {"300 K": [761, 563, 366, 188], "600 K": [872, 674, 476, 282], "900 K": [905, 707, 509, 311]}, "seebeck_coefficient_by_axis_microvolt_per_K": {"a": {"300 K": [786, 587, 389, 196], "600 K": [840, 642, 443, 244], "900 K": [861, 662, 464, 264]}, "b": {"300 K": [819, 621, 423, 229], "600 K": [870, 671, 473, 274], "900 K": [886, 687, 489, 289]}, "c": {"300 K": [849, 651, 453, 262], "600 K": [903, 704, 506, 307], "900 K": [911, 712, 514, 314]}}, "conductivity_over_relaxation_time_1e18_per_ohm_m_s": {"300 K": [0.0028, 0.028, 0.28, 2.7], "600 K": [0.0022, 0.022, 0.22, 2.2], "900 K": [0.0018, 0.018, 0.18, 1.8]}, "conductivity_over_relaxation_time_by_axis_1e18_per_ohm_m_s": {"a": {"300 K": [0.0024, 0.024, 0.24, 2.1], "600 K": [0.0013, 0.013, 0.13, 1.2], "900 K": [0.00092, 0.0092, 0.091, 0.87]}, "b": {"300 K": [0.0015, 0.015, 0.15, 1.4], "600 K": [0.0011, 0.011, 0.11, 1.0], "900 K": [0.00083, 0.0083, 0.083, 0.81]}, "c": {"300 K": [0.0045, 0.045, 0.45, 4.4], "600 K": [0.0042, 0.042, 0.42, 4.2], "900 K": [0.0038, 0.038, 0.38, 3.7]}}, "fermi_level_below_the_valence_band_top_eV": {"300 K": [-0.19, -0.13, -0.07, 0.0], "600 K": [-0.43, -0.31, -0.19, -0.07], "900 K": [-0.68, -0.5, -0.32, -0.14]}, "conductivity_mass_in_electron_masses": {"300 K": [10, 10, 10, 11], "600 K": [13, 13, 13, 13], "900 K": [15, 15, 15, 16]}, "seebeck_mass_in_electron_masses": {"300 K": [13, 13, 13, 13], "600 K": [10, 10, 10, 10], "900 K": [7.7, 7.7, 7.7, 7.4]}, "highest_power_factor_over_relaxation_time_1e10_W_per_m_K2_s": {"300 K": 15, "600 K": 18, "900 K": 16}, "doping_at_that_power_factor_per_cm3": {"300 K": 1e+21, "600 K": 1e+21, "900 K": 1e+21}, "seebeck_coefficient_at_that_power_factor_microvolt_per_K": {"300 K": 239, "600 K": 290, "900 K": 302}, "gap_of_these_bands_eV": 5.06}, "ground_state": {"method": "r²SCAN", "program": "dft", "energy_above_hull_meV_per_atom": 0, "magnetic_order": "none"}, "notes_on_the_results": {"notes": ["The holes are so heavy that they may hop rather than move in bands, which the calculation assumes.", "The bands are r²SCAN's, corrected by a fit to HSE06's own levels at 38 k-points. Near the edges the fit misses a point that is left out of it by about 2 meV, on average.", "The bands have a gap of 5.06 eV, against a gap of 4.16 eV in r²SCAN with spin–orbit coupling.", "Within 0.3 eV of their top, the valence bands have maxima at a point near k = (0, 0.5, 0.31) (2 valleys), at the zone-boundary point k = (0, 0, 0.5) (one valley, 0.04 eV lower), at the zone-boundary point k = (0, 0.5, 0.5) (one valley, 0.07 eV lower) and at the zone-boundary point k = (0, 0.5, 0.5) (one valley, in one spin–orbit branch, 0.10 eV lower). Here k is in the reciprocal axes of the conventional cell. Valleys with a barrier of under 15 meV between them count as one. Where the coupling parts the spins, a valley that is named for a point may lie beside it.", "The highest power factor is sought among the dopings of 10¹⁷ to 10²¹ per cm³ that give the coefficient the carriers' own sign, and leave the Fermi level within 0.5 eV of the gap. At 300, 600 and 900 K it is still rising at one of those limits."]}, "run_times": {"this_property": ["r²SCAN+SOC single point with band energies, 5 runs (16 atoms, 36 k-points): from 12 s (bands at 8 k-points) to 42 s (bands at 58 k-points) on 16 vCPUs (AMD EPYC), summing to 1.9 min.", "Gaussian-process model of a hybrid's correction to the bands, 3 runs: 1 to 3 s each on 4 vCPUs (AMD EPYC), summing to 6 s.", "HSE06+SOC single point with band energies, 3 runs (16 atoms, 3×3×3 k-mesh, light settings): from 99 s (bands at 9 k-points) to 2.5 min (bands at 12 k-points) on 16 vCPUs (AMD EPYC), summing to 6.2 min.", "BoltzTraP2, band interpolation and Boltzmann transport (16 atoms, 26 bands, 113 irreducible k-points): 7 s on 4 vCPUs (AMD EPYC).", "BoltzTraP2, band interpolation and search for valleys (16 atoms, 26 bands, 113 irreducible k-points): 3 s on 4 vCPUs (AMD EPYC).", "Together these used 2.2 vCPU-hours."]}}